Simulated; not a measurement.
{"formula": "LiThAlSi2", "space_group": "I-4m2", "property": "Bader charges", "method": {"name": "r²SCAN, with Bader's analysis of the density", "program": "our DFT code", "known_error": "In our tests on over 100 crystals, our DFT code's and VASP's mean charges of an element differed by 0.01 e in the median, and by about 0.3 e at most, in perchlorates, where our DFT code's match a calculation with all the electrons."}, "notes": ["A Bader charge is not an oxidation state: in a salt it's usually smaller, and in an alloy it also counts how the atoms share the space.", "Our own script averages the atoms' charges, and gives any maximum of the density on a bond between two like atoms of a non-metal or metalloid to those atoms.", "Electrons between the atoms, as in an electride, count as an atom's unless the density has a maximum there.", "The values leave out spin–orbit coupling."], "values": {"mean_charges_e": {"Li": 0.84, "Th": 1.58, "Al": 1.39, "Si": -1.9}, "mean_basin_volumes_Å3": {"Li": 3.2, "Th": 23.8, "Al": 10.7, "Si": 27.3}}, "structure": {"cell": {"a": 4.083, "c": 11.083}, "sites": [["Li", "2a", 0, 0, 0], ["Th", "2c", 0, 0.5, 0.25], ["Al", "2b", 0, 0, 0.5], ["Si", "4f", 0, 0.5, 0.6401]], "relaxed_in": "r²SCAN", "starting_structure": "a calculated one from the Alexandria database"}, "ground_state": {"method": "r²SCAN", "program": "our DFT code", "energy_above_hull_meV_per_atom": 0, "magnetic_order": "none"}, "run_times": {"this_property": ["Our DFT code, r²SCAN single point with Bader charges (5 atoms, 864 k-points): 12 s on 4 vCPUs (Intel Xeon)."]}}